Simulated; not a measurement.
{"formula": "Ti5GaSn2", "space_group": "I4/mcm", "property": "Mössbauer parameters", "of": {"nucleus": "119Sn"}, "method": {"name": "r²SCAN", "program": "dft", "known_error": "In our tests its isomer shifts missed 27 measured ones by 0.12 mm/s on average, and its splittings were typically a quarter off, and too large for tin(II)."}, "notes": ["The parameters are for atoms at rest. Velocities are for the γ ray of 23.87 keV. The splitting has the sign of eQVzz, for the excited level's tabulated quadrupole moment Q of −132 mb (Stone, IAEA, INDC(NDS)-0833, 2021).", "The hyperfine field rests on the calculated magnetic order, leaves out its orbital and dipolar parts, and isn't given as a value. At Sb in Pd₂MnSb it was 15% too large (Phys. Rev. C 13, OSTI 7362589).", "The isomer shift is against CaSnO₃ or SnO₂, from the density at the nucleus by a straight line that is fitted to the measured shifts of 27 sites. How well it ranks similar crystals hasn't been tested.", "Spin–orbit coupling is left out, which can move the gradients at and beside Sn. In our tests it moved some heavy elements' by next to nothing, and Bi's in Bi₂Se₃ by over half.", "The gradients are those of the magnetic state, whose order, uneven filling of the orbitals or slight distortion can give a site a gradient or an asymmetry that the structure's symmetry forbids.", "The remaining notes are on the crystal's structure and ground state.", "r²SCAN can give a metal moments that are too large, or that the real one lacks, and can choose the wrong order."], "caution": "The crystal's structure or ground state is in some doubt; see the notes after the results.", "values": {"sites": {"Sn": {"isomer_shift_mm_per_s": 1.66, "quadrupole_splitting_mm_per_s": -0.82, "Vzz_1e21_V_per_m2": 9.48, "asymmetry": 0.54, "Vzz_axis": "along c", "contact_hyperfine_field_T": null}}}, "structure": {"cell": {"a": 10.571, "c": 5.12}, "sites": [["Ti", "4b", 0, 0.5, 0.25], ["Ti", "16k", 0.0735, 0.2162, 0], ["Ga", "4a", 0, 0, 0.25], ["Sn", "8h", 0.165, 0.665, 0]], "relaxed_in": "r²SCAN", "starting_structure": "a guess, made by putting other elements into another crystal's structure, and relaxing or resizing it with learned potentials"}, "ground_state": {"method": "r²SCAN", "program": "dft", "energy_above_hull_meV_per_atom": 0, "magnetic_order": "antiferromagnetic", "kind_of_order_is_decided_in_this_method": false}, "notes_on_the_results": {"notes": ["At Sn the calculation gives a contact hyperfine field of size 5.5 T.", "By Löwdin's projections, Sn's valence shell holds 1.38 s and 3.36 p electrons, of which the p orbital along the axis of Vzz holds 1.09 electrons, and the two across it 1.14 each on average. These counts move charge from anions to cations, so they compare only between sites with like neighbours, and to about 0.03 electron. In our tests an imbalance of under 0.2 electron followed the gradient poorly. In a few test crystals an s electron was worth about +3.6 mm/s of shift, and a p electron −0.4.", "The remaining notes are on the crystal's structure and ground state.", "The magnetic order is undecided, since the lowest states are too close to rank with confidence."]}, "run_times": {"this_property": ["r²SCAN single point with electric field gradients, 2 runs (32 atoms, spin-polarised): 60 s (90 k-points) and 73 s (180 k-points) on 16 vCPUs (AMD EPYC).", "r²SCAN single point (32 atoms, 160 k-points, spin-polarised): 84 s on 16 vCPUs (AMD EPYC).", "Together these used 58 vCPU-minutes."]}}